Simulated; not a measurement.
{"formula": "K3(CO3)F", "space_group": "R-3c", "property": "point defect", "of": {"defect": "interstitial H"}, "method": {"name": "HSE06 supercell at one k-point, with the atoms held where r²SCAN left them after a search in PBEsol, and corrected for its size", "program": "VASP 6.6.1, with our DFT code for the band gap and the permittivities, and pydefect 0.10.1 for the correction", "known_error": "Hydrogen's levels were 0.09 eV from measured ones on average in eight semiconductors, though in wide gaps it came out deep where a shallow state is also seen."}, "notes": ["Charges from +1 to −1 were calculated, in a supercell of 64 atoms whose images lie 10.1 Å apart. There, at one mean-value k-point, away from Γ, VASP relaxed eleven defect structures with PBEsol, and then, with r²SCAN, the best at each charge that the defect held. A relaxation stops, often at its first step in the second functional, once it is predicted to gain under 4 meV more in the first or 8 meV in the second, and that gain is counted. One that runs out of steps may have up to 50 meV left. The size correction (after Kumagai and Oba) uses a static permittivity of 6.0 to 6.6 by axis.", "Only its likeliest places were calculated, so a lower one may have been missed. Only the nearest neighbours are listed, so longer bonds may be left out.", "The remaining notes are on the crystal's structure and ground state.", "The gap in r²SCAN is typically 20 to 30% too narrow, by our tests."], "caution": "Some of these results are doubtful; see the notes after them.", "values": {"host_band_gap_eV": 5.87, "stable_charges": [1, -1], "transition_levels": [{"charges": "+1/-1", "above_valence_band_eV": 3.35, "below_conduction_band_eV": 2.52}]}, "structure": {"cell": {"a": 7.421, "c": 16.106}, "sites": [["K", "18e", 0.4305, 0, 0.25], ["C", "6a", 0, 0, 0.25], ["O", "18e", 0.8254, 0, 0.25], ["F", "6b", 0, 0, 0]], "relaxed_in": "r²SCAN", "starting_structure": "a measured one from the Crystallography Open Database"}, "ground_state": {"method": "r²SCAN", "program": "our DFT code", "energy_above_hull_meV_per_atom": 3, "magnetic_order": "none"}, "notes_on_the_results": {"notes": ["VASP then ran HSE06 on three of the defect's structures and on the perfect cell, with the atoms held. Those are the states that were stable in r²SCAN or might become so, and the hybrid hasn't tested any other charge. The valence-band top is the perfect cell's highest level, moved by r²SCAN's step from its k-point to the true top, and the gap of 5.9 eV is HSE06's by our DFT code.", "As the Fermi level rises through the gap, the defect's charge goes from +1 to −1. (+1/−1) lies 3.35 eV above the valence-band top and 2.52 eV below the conduction-band bottom. It takes more than one electron at once (negative U), and there the charge 0 lies 0.80 eV higher.", "Counting from the valence-band top, the study from r²SCAN's energies, in the same gap, has (+1/−1) at 3.27 eV.", "At a charge of +1, it has 1 O at 0.99 Å. At a charge of −1, it has 1 C at 1.15 Å.", "At a charge of +1, HSE06 leaves a force of 0.9 eV/Å, net of any in the perfect cell, on an atom, so that state might gain up to some tenths of an eV by relaxing.", "HSE06 often makes so wide a gap too narrow, by a few tenths of an eV or, in the widest, by over 2 eV, so levels may lie further from one edge or both than is given, and one just inside the true gap may be missed."]}, "run_times": {"this_property": ["Our DFT code, r²SCAN single point (16 atoms, 50 k-points): 9 s on 4 vCPUs (AMD EPYC).", "Our DFT code, HSE06 single point (16 atoms, 3×3×3 k-mesh): 16 s on 16 vCPUs (AMD EPYC).", "Our DFT code, r²SCAN single point with band energies (16 atoms, 80 k-points, bands at 4 k-points): 12 s on 4 vCPUs (AMD EPYC).", "Our DFT code, r²SCAN DFPT Γ-point phonons, permittivity and Born charges with their ground state (16 atoms, 50 k-points, further k-points of its own for the field's response): 29 s on 16 vCPUs (AMD EPYC).", "pydefect, finite-size charge corrections, 15 runs: 2 to 3 s each on 4 vCPUs, summing to 31 s.", "Its runs, timed or not, include those on the perfect crystal, and the semilocal search for the defect's structures."]}}